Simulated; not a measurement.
{"formula": "BaPd2Au10", "space_group": "Fmmm", "property": "optical response and colour of a metal", "method": {"name": "r²SCAN", "program": "dft", "known_error": "In our tests on 21 metals, its reflectance near 633 nm missed the measured one by 4 percentage points in the median, but by 19 to 28 in copper, TiN and AuAl₂, and in an earlier test by 38 in VN."}, "notes": ["The spectrum is that of independent particles, without local fields or spin–orbit coupling. The free electrons' damping isn't calculated, but taken as 0.1 eV. The transitions between bands are smeared by 0.1 eV, and their lifetimes, which would smooth peaks and dips, are left out.", "A reflectance is a flat surface's at normal incidence, and the colour is that of its mirror reflection in daylight. They and ε are means over polarisations. The film is free-standing and has that mean ε, and the sunlight is AM1.5G. The sphere is far smaller than the wavelength, and a value for a range is a mean over photon energy.", "r²SCAN puts the filled d bands of Au too high, so any transitions from them begin too low, in a true metal by some tenths of an eV.", "The lowest plasmon is taken as the first energy at which ε₁ rises through zero with an ε₂ under 2, or under 5 if that zero is sharp."], "structure": {"cell": {"a": 5.682, "b": 13.159, "c": 13.384}, "sites": [["Ba", "4a", 0, 0, 0], ["Pd", "8d", 0.25, 0, 0.25], ["Au", "8e", 0.25, 0.25, 0], ["Au", "16m", 0, 0.1097, 0.3874], ["Au", "16m", 0, 0.1715, 0.1773]], "relaxed_in": "r²SCAN", "starting_structure": "a calculated one from the Alexandria database"}, "values": {"unscreened_plasma_energy_of_free_electrons_eV": 4.4, "least_unscreened_plasma_energy_over_polarisations_eV": 3.82, "polarisation_of_plasmon_and_onset": "along b", "lowest_plasmon_eV": null, "interband_onset_eV": null, "reflectance_percent": {"450 nm": 48, "550 nm": 53, "633 nm": 57, "650 nm": 58}, "permittivity_at_633_nm": {"ε1": -4.6, "ε2": 15}, "interband_ε2": {"0.5 eV": 53, "0.75 eV": 37, "1 eV": 40, "1.25 eV": 27, "1.5 eV": 18, "2 eV": 14, "3 eV": 11, "5 eV": 5.5}, "plasmonic_quality_−ε1/ε2_at_633_nm": 0.31, "colour_CIELAB": {"L*": 78, "a*": 2, "b*": 5, "C*": 6}, "sunlight_absorbed_by_an_opaque_piece_percent": 38, "daylight_through_a_10_nm_film_percent": 32, "width_of_hyperbolic_range_eV": 0.0, "absorption_of_a_small_sphere_in_water_um2_per_um3": {"400 to 700 nm": 21, "700 to 1350 nm": 5.5}, "mean_interband_ε2_from_800_to_2500_nm": 34}, "ground_state": {"method": "r²SCAN", "program": "dft", "energy_above_hull_meV_per_atom": 25, "magnetic_order": "none"}, "notes_on_the_results": {"notes": ["The free electrons' plasma energy is 4.40 eV (3.8 along a, 4.7 along b and 4.6 along c). The plasmon is given for light polarised along b, where the crystal conducts best. That polarisation's ε₁ first rises through zero at 6.50 eV, but with an ε₂ of 3.6 that is too damped to count as a plasmon. With such a loss a zero counts only if its width is under a fifth of its energy, and this one's width is 4.86 eV. That polarisation has no plasmon up to 24 eV.", "For light polarised along b, the ε₂ of the transitions between bands is already over 1 at 0.3 eV, the lowest energy that is looked at, so no onset is given.", "At 633 nm, depending on the polarisation, it reflects 53% along a, 59% along b and 58% along c, a contrast of 6 points.", "The absorption of a small sphere of it in water has no strong, clear peak between 0.5 and 5 eV, but rises to 83 μm² per μm³ by 5 eV. The sphere's plasmon needs ε₁ near −3.5 and a small ε₂.", "From 2.54 eV to 2.95 eV, ε₁ is negative for one polarisation and positive for another, and that is the widest of several such stretches. But to count as hyperbolic it has to be larger in size than ε₂ in both, and no such range is 0.05 eV wide. Within that stretch it comes nearest at 2.76 eV, where ε is −2.7 + 13i along a, −2.8 + 9.4i along b and 0.57 + 11i along c."]}, "run_times": {"this_property": ["r²SCAN single point with independent-particle optics (13 atoms, 256 k-points, 128-point k-mesh for the optics, 208 bands, k·p interpolation between the k-points): 2.2 min on 4 vCPUs (AMD EPYC)."]}}